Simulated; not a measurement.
{"formula": "C17H15BrO4", "space_group": "P-1", "property": "spin–orbit splittings at the band edges", "method": {"name": "r²SCAN with spin–orbit coupling", "program": "dft", "known_error": "In our tests on 11 semiconductors with no atom heavier than tellurium, r²SCAN's split-off energies were typically 5% under the measured ones (in Carrier and Wei, arXiv:cond-mat/0403409), while its gaps are usually too narrow, and its spin splittings have had only one test against measurement (Sakano et al., arXiv:1205.3005)."}, "notes": ["The bands, and so the gap, were made self-consistent with spin–orbit coupling, with no atom moved.", "The crystal has an inversion, which with time reversal keeps every level twofold, so no band's spins are split.", "Coordinates of k are in the reciprocal axes of the conventional cell.", "The remaining notes are on the crystal's structure and ground state.", "In a crystal of molecules, the gap in r²SCAN+rVV10 was typically 35 to 45% narrower than by G₀W₀ in our tests."], "structure": {"cell": {"a": 7.874, "b": 9.901, "c": 10.303, "alpha": 112.35, "beta": 90.42, "gamma": 93.51}, "sites": [["C", "2i", 0.0539, 0.4012, 0.1628], ["C", "2i", 0.0655, 0.2503, 0.1105], ["C", "2i", 0.0907, 0.8516, 0.3721], ["C", "2i", 0.1439, 0.6507, 0.1682], ["C", "2i", 0.1584, 0.488, 0.1124], ["C", "2i", 0.18, 0.185, 0.0063], ["C", "2i", 0.2174, 0.3811, 0.4819], ["C", "2i", 0.225, 0.5309, 0.516], ["C", "2i", 0.2536, 0.9293, 0.3502], ["C", "2i", 0.2713, 0.4223, 0.007], ["C", "2i", 0.2818, 0.2712, 0.9538], ["C", "2i", 0.2867, 0.8737, 0.1943], ["C", "2i", 0.3045, 0.1643, 0.5293], ["C", "2i", 0.3079, 0.3232, 0.5633], ["C", "2i", 0.3249, 0.6211, 0.6317], ["C", "2i", 0.408, 0.4163, 0.679], ["C", "2i", 0.4177, 0.5664, 0.7138], ["H", "2i", -0.0154, 0.184, 0.1514], ["H", "2i", -0.0185, 0.8784, 0.3212], ["H", "2i", 0.0358, 0.5479, 0.7568], ["H", "2i", 0.0386, 0.6806, 0.1157], ["H", "2i", 0.0679, 0.8797, 0.4832], ["H", "2i", 0.1415, 0.3089, 0.3913], ["H", "2i", 0.1575, 0.5769, 0.4524], ["H", "2i", 0.1892, 0.0673, 0.9653], ["H", "2i", 0.1835, 0.9005, 0.1375], ["H", "2i", 0.3502, 0.4898, 0.9668], ["H", "2i", 0.3594, 0.9071, 0.406], ["H", "2i", 0.3679, 0.2215, 0.8701], ["H", "2i", 0.4077, 0.9204, 0.174], ["H", "2i", 0.4814, 0.3698, 0.7393], ["H", "2i", 0.4972, 0.6389, 0.8021], ["O", "2i", 0.1105, 0.6983, 0.3128], ["O", "2i", 0.2392, 0.0847, 0.3989], ["O", "2i", 0.2968, 0.7192, 0.1449], ["O", "2i", 0.3558, 0.11, 0.6085], ["Br", "2i", 0.3346, 0.8259, 0.6744]], "relaxed_in": "r²SCAN+rVV10", "starting_structure": "a measured one from the Crystallography Open Database"}, "values": {"r²SCAN_gap_without_the_coupling_eV": 3.78, "r²SCAN_gap_with_the_coupling_eV": 3.78, "valence_top_at": "zone-boundary point k = (0.5, 0, −0.5)", "conduction_bottom_at": "near k = (0.04, −0.04, 0.25)", "valence_spin_splitting_meV": 0, "valence_spin_splitting_coefficient_α_eV_Å": 0, "conduction_spin_splitting_meV": 0, "conduction_spin_splitting_coefficient_α_eV_Å": 0}, "ground_state": {"method": "r²SCAN+rVV10", "program": "dft", "energy_above_hull_meV_per_atom": 231, "magnetic_order": "none"}, "notes_on_the_results": {"notes": ["Without the coupling, neither edge is a threefold level that lies clear of the other bands, so no split-off energy is given.", "The remaining notes are on the crystal's structure and ground state.", "Its volume ends 7% smaller than in the measured structure from which it began. The calculation leaves out thermal and zero-point expansion."]}, "run_times": {"this_property": ["r²SCAN single point, 2 runs (74 atoms): 8 s (18 k-points) and 22 s (60 k-points) on 16 vCPUs (AMD EPYC).", "r²SCAN single point with band energies, 2 runs (74 atoms, 18 k-points): 19 s (bands at 16 k-points) and 28 s (bands at 69 k-points) on 16 vCPUs.", "r²SCAN+SOC single point with band energies (74 atoms, 18 k-points, with a search for the band edges over many further k-points): 27 s on 16 vCPUs (AMD EPYC).", "Together these used 28 vCPU-minutes."]}}